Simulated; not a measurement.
{"material": "amorphous SiO₂/largely crystalline HfO₂ with an oxide layer of 75% Pb and 25% Sm", "family": "dipole layers between amorphous silica and largely crystalline hafnia", "design": {"dopant": "Pb", "codopant": "Sm", "share": 25}, "added_cations_1e14_per_cm2": {"Pb": 5.44, "Sm": 1.81}, "method": "Learned potentials made this structure. NEP89 quenched the two films, and PET-MAD relaxed them, and then, with every mass set to 25 u, melted the middle of the stack at 5000 K, held it at 3200 K for 4.5 ps, cooled it to 1400 K in 9 ps and then to 100 K, and relaxed it. r²SCAN in our DFT code at 500 eV (PAW, Γ point, dipole correction) then relaxed it for up to 12 steps, towards 0.12 eV/Å. Atoms tagged 0 stayed where the potentials put them, and those tagged 2 moved as one body. The undoped stacks' and crystalline oxides' values were calculated beforehand in our DFT code, with the same PAW files. A threshold shift is the vacuum step of a blank, which is the same stack with a layer of HfO₂, less this stack's. The learned potential is poor for open 4f shells, so it melted Y in place of Sm, and only the DFT relaxation tells the two apart. There Sm is trivalent, with its 4f electrons held in the core, so their levels are left out of the gap.", "check_against_measurements": "This method missed its check: for six elements, differences between mean shifts were 0.32 V off, where 0.25 was allowed and predicting no change gives 0.44. That supports a large change's direction, and not its size. The other quantities are unchecked. No measured shift was compared for Pb. No measured shift was compared for Sm.", "limits": "There is no silicon channel, gate metal or fixed charge, and the layer was put at the interface by hand. The potentials have no explicit long-range electrostatics. PET-MAD's energies favour large dipoles more than r²SCAN's do, so it probably exaggerates differences between layers. The slab's free faces can set its gap. The melt's height is fixed by an assumed volume for each oxide, which the added thickness mostly repeats.", "note": "This is one small glass. Its step scatters from glass to glass by 0.6 to 1.2 V, depending on the layer, so only the mean of many is a prediction. A state's shares are as our DFT code divides it among the atoms, and another division would give other shares.", "caution": "Some of these results are doubtful; see the notes after them.", "zero_of_the_shifts": "The blank only adds HfO₂ to HfO₂, which should shift nothing, yet its vacuum step lies 0.26 ± 0.05 V from that of the stack with no layer, for an unknown cause. So the zero of these shifts is unsure by about that much, and those from the blank were mostly more negative than the measured ones.", "threshold_shift_of_all_cells_V": {"mean": -0.701, "standard_error": 0.072, "cells": 126, "mean_from_the_stack_with_no_layer": -0.436}, "r2SCAN": {"vacuum_step_hafnia_less_silica_eV": 0.108, "slab_gap_eV": 3.52, "highest_filled_state_shares": {"O": 0.95, "Si": 0.0, "Hf": 0.05, "Pb": 0.0, "Sm": 0.0}, "lowest_empty_state_shares": {"O": 0.46, "Si": 0.03, "Hf": 0.05, "Pb": 0.46, "Sm": 0.0}, "threshold_shift_V": -1.963, "largest_force_left_eV_per_angstrom": 0.097, "dopants": {"Pb": {"effective_coordination_number": 3.16, "oxygen_bond_angstrom": 2.365, "share_of_its_oxygens_on_Si": 0.52, "share_of_its_oxygens_on_Hf": 0.62}, "Sm": {"effective_coordination_number": 5.37, "oxygen_bond_angstrom": 2.323, "share_of_its_oxygens_on_Si": 0.25, "share_of_its_oxygens_on_Hf": 0.92}}, "Si_O_Si_bridges": 42, "oxygens_on_one_Si": 12, "O_O_bonds": 0}, "structure_from_the_learned_potentials": {"cell_angstrom": [10.5, 10.5, 30.0], "elements": "O O O O O O O O O O Si O O Si O Si O Si Si Si O O Si O Si Si O O O O O O O O O Si Si Si Si O O O O Si Si Si Si O O O O O O Si O Si Si Si O Si Si O O O Si O O O O O O O Hf O O Hf O O O Hf Hf O Hf O Hf Hf Hf Hf O Hf O O Hf O O O Hf Hf Hf O O O O O O O O O O O O Hf Hf O Hf Hf O O O Hf O O Hf O O O O O Hf O O O O O O Hf O O Hf O O O O Hf O Pb Pb O Sm O O Pb Pb O O O O Sm Pb O Pb", "tags": "00000010100110011001011100111000000101111111001101010010101110101011111111121122221111221121212211222221111222121122121111112121212212212211222211111111111111111", "positions_angstrom": [[5.554, 1.892, 6.404], [6.562, 4.452, 5.896], [10.26, 9.547, 7.842], [0.335, 1.472, 8.96], [4.855, 10.169, 7.769], [3.696, 0.195, 5.428], [9.641, 3.421, 11.872], [0.95, 10.071, 5.515], [0.95, 8.388, 12.588], [6.982, 8.707, 7.87], [5.445, 3.518, 6.698], [3.438, 4.977, 14.09], [4.895, 0.708, 11.281], [2.313, 3.588, 6.332], [0.058, 5.784, 8.107], [3.298, 7.749, 9.748], [8.669, 9.948, 17.106], [0.138, 5.9, 6.493], [1.889, 1.726, 8.564], [5.064, 5.094, 14.395], [4.656, 7.613, 8.674], [1.683, 7.394, 9.31], [2.321, 7.817, 16.98], [8.318, 4.115, 9.742], [2.177, 0.62, 5.888], [10.296, 10.442, 9.17], [7.076, 3.492, 12.396], [2.472, 0.028, 12.08], [7.959, 1.182, 12.369], [8.821, 9.131, 5.811], [3.919, 3.954, 6.24], [5.776, 3.847, 8.288], [0.394, 7.495, 6.143], [2.238, 0.575, 7.496], [6.264, 9.827, 5.628], [8.146, 8.955, 10.214], [7.304, 8.705, 6.256], [3.468, 0.3, 10.784], [0.136, 6.806, 9.388], [1.549, 4.46, 16.066], [8.749, 10.37, 9.662], [6.126, 5.212, 10.428], [3.486, 9.363, 9.97], [2.119, 5.466, 14.975], [7.601, 5.665, 6.338], [6.919, 4.729, 9.092], [8.822, 10.357, 12.774], [5.676, 5.596, 12.952], [7.612, 5.646, 7.961], [1.135, 5.81, 13.738], [9.173, 5.46, 5.892], [9.272, 7.736, 9.696], [2.057, 3.175, 7.88], [10.387, 9.056, 6.299], [0.734, 9.765, 10.295], [5.102, 0.3, 6.284], [6.739, 5.01, 11.924], [5.566, 8.991, 8.634], [3.499, 6.861, 11.065], [1.007, 9.829, 11.907], [8.478, 2.697, 12.824], [7.103, 7.134, 5.801], [5.746, 9.585, 14.138], [1.957, 2.213, 5.466], [9.239, 4.682, 10.951], [1.336, 4.87, 5.982], [6.498, 8.972, 10.087], [8.25, 5.687, 11.852], [2.717, 6.71, 15.834], [0.039, 5.639, 10.613], [2.82, 1.497, 9.858], [8.424, 9.043, 11.855], [6.603, 6.644, 16.894], [2.912, 7.462, 18.474], [7.39, 2.308, 18.021], [1.185, 7.333, 23.04], [4.633, 7.424, 20.864], [0.914, 0.785, 16.257], [8.184, 5.968, 24.515], [9.935, 4.668, 24.144], [4.687, 2.084, 23.043], [4.687, 5.965, 24.512], [0.991, 3.894, 17.859], [10.09, 4.826, 19.201], [2.685, 0.686, 17.018], [6.191, 5.816, 20.463], [6.433, 9.917, 24.142], [6.437, 4.672, 24.143], [4.403, 4.791, 20.504], [6.415, 1.973, 19.816], [6.433, 8.444, 22.75], [1.675, 2.147, 20.799], [1.184, 2.082, 23.044], [6.758, 4.587, 16.93], [1.183, 8.773, 24.565], [8.183, 0.715, 24.519], [2.992, 6.306, 20.285], [9.386, 8.145, 17.438], [9.933, 9.919, 24.143], [2.936, 3.194, 22.758], [9.935, 3.194, 22.756], [8.182, 8.774, 24.562], [4.688, 3.524, 24.569], [7.164, 4.189, 19.897], [1.212, 7.009, 20.919], [2.169, 2.371, 18.178], [4.714, 2.063, 20.952], [4.681, 0.715, 24.514], [9.935, 8.444, 22.753], [2.935, 8.445, 22.752], [8.424, 6.342, 17.978], [8.184, 7.332, 23.037], [7.056, 9.628, 15.67], [7.995, 6.922, 20.918], [4.684, 7.333, 23.038], [2.936, 4.668, 24.145], [4.167, 1.501, 16.049], [1.185, 5.964, 24.513], [0.71, 7.838, 16.821], [8.271, 4.178, 18.205], [5.86, 8.66, 16.971], [2.251, 4.758, 19.233], [9.841, 6.476, 20.305], [8.695, 9.965, 14.321], [8.185, 3.525, 24.569], [3.223, 10.415, 18.865], [9.932, 5.916, 22.557], [9.861, 8.212, 19.346], [8.185, 2.082, 23.044], [4.854, 2.711, 18.465], [1.184, 3.522, 24.572], [2.927, 0.666, 22.558], [5.825, 6.76, 18.734], [2.935, 5.917, 22.558], [9.93, 0.666, 22.559], [3.322, 3.02, 19.859], [4.684, 8.773, 24.566], [6.432, 0.667, 22.558], [5.799, 2.596, 16.621], [8.101, 1.786, 20.888], [1.182, 0.714, 24.517], [6.436, 5.916, 22.555], [6.437, 3.195, 22.755], [2.933, 9.92, 24.143], [3.026, 9.161, 16.391], [5.399, 1.29, 13.357], [9.834, 7.273, 13.584], [5.522, 3.665, 14.879], [4.885, 8.917, 18.919], [8.028, 7.698, 15.835], [6.296, 10.478, 19.536], [3.958, 8.339, 14.155], [1.724, 10.453, 20.562], [10.361, 0.308, 12.507], [5.319, 6.385, 15.32], [9.748, 3.168, 17.241], [6.916, 1.134, 15.753], [9.36, 1.35, 16.028], [8.162, 10.023, 20.79], [8.954, 2.669, 14.315], [2.389, 5.117, 11.779]]}, "structure_after_r2SCAN": {"cell_angstrom": [10.5, 10.5, 30.0], "elements": "O O O O O O O O O O Si O O Si O Si O Si Si Si O O Si O Si Si O O O O O O O O O Si Si Si Si O O O O Si Si Si Si O O O O O O Si O Si Si Si O Si Si O O O Si O O O O O O O Hf O O Hf O O O Hf Hf O Hf O Hf Hf Hf Hf O Hf O O Hf O O O Hf Hf Hf O O O O O O O O O O O O Hf Hf O Hf Hf O O O Hf O O Hf O O O O O Hf O O O O O O Hf O O Hf O O O O Hf O Pb Pb O Sm O O Pb Pb O O O O Sm Pb O Pb", "tags": "00000010100110011001011100111000000101111111001101010010101110101011111111121122221111221121212211222221111222121122121111112121212212212211222211111111111111111", "positions_angstrom": [[5.554, 1.892, 6.404], [6.562, 4.452, 5.896], [10.26, 9.547, 7.842], [0.335, 1.472, 8.96], [4.855, 10.169, 7.769], [3.696, 0.195, 5.428], [9.616, 3.452, 11.868], [0.95, 10.071, 5.515], [0.894, 8.396, 12.586], [6.982, 8.707, 7.87], [5.445, 3.518, 6.698], [3.418, 5.083, 14.198], [4.873, 0.771, 11.343], [2.313, 3.588, 6.332], [0.058, 5.784, 8.107], [3.303, 7.779, 9.759], [8.639, 10.033, 17.164], [0.138, 5.9, 6.493], [1.889, 1.726, 8.564], [5.057, 5.178, 14.419], [4.656, 7.613, 8.674], [1.687, 7.401, 9.313], [2.3, 7.941, 17.084], [8.308, 4.125, 9.744], [2.177, 0.62, 5.888], [10.296, 10.442, 9.17], [7.035, 3.524, 12.363], [2.456, 0.018, 12.075], [7.954, 1.233, 12.388], [8.821, 9.131, 5.811], [3.919, 3.954, 6.24], [5.776, 3.847, 8.288], [0.394, 7.495, 6.143], [2.238, 0.575, 7.496], [6.264, 9.827, 5.628], [8.142, 8.978, 10.223], [7.304, 8.705, 6.256], [3.474, 0.322, 10.805], [0.134, 6.815, 9.394], [1.535, 4.63, 16.197], [8.745, 10.384, 9.647], [6.115, 5.249, 10.402], [3.52, 9.398, 9.955], [2.124, 5.609, 15.097], [7.601, 5.665, 6.338], [6.919, 4.729, 9.092], [8.814, 10.406, 12.779], [5.604, 5.605, 12.924], [7.612, 5.646, 7.961], [1.126, 5.964, 13.88], [9.173, 5.46, 5.892], [9.266, 7.753, 9.699], [2.057, 3.175, 7.88], [10.387, 9.056, 6.299], [0.732, 9.762, 10.289], [5.102, 0.3, 6.284], [6.695, 5.044, 11.91], [5.566, 8.991, 8.634], [3.495, 6.946, 11.108], [0.987, 9.832, 11.905], [8.439, 2.757, 12.817], [7.103, 7.134, 5.801], [5.741, 9.66, 14.172], [1.957, 2.213, 5.466], [9.21, 4.718, 10.96], [1.336, 4.87, 5.982], [6.493, 8.996, 10.079], [8.21, 5.719, 11.85], [2.769, 6.845, 15.946], [0.015, 5.658, 10.614], [2.817, 1.502, 9.857], [8.404, 9.097, 11.856], [6.585, 6.745, 16.948], [2.814, 7.57, 18.588], [7.356, 2.434, 18.095], [1.093, 7.503, 23.129], [4.562, 7.562, 20.938], [0.927, 0.854, 16.271], [8.093, 6.137, 24.605], [9.843, 4.838, 24.234], [4.596, 2.254, 23.132], [4.596, 6.134, 24.601], [0.936, 4.079, 17.984], [10.008, 4.97, 19.33], [2.653, 0.856, 17.109], [6.111, 5.965, 20.554], [6.341, 10.086, 24.231], [6.346, 4.841, 24.232], [4.331, 4.932, 20.597], [6.347, 2.14, 19.909], [6.342, 8.614, 22.839], [1.605, 2.301, 20.86], [1.092, 2.252, 23.134], [6.712, 4.695, 16.99], [1.092, 8.943, 24.654], [8.091, 0.885, 24.609], [2.908, 6.44, 20.418], [9.373, 8.242, 17.496], [9.841, 10.088, 24.232], [2.844, 3.363, 22.848], [9.844, 3.364, 22.846], [8.09, 8.943, 24.651], [4.597, 3.694, 24.659], [7.077, 4.336, 19.97], [1.124, 7.166, 21.017], [2.098, 2.54, 18.223], [4.644, 2.223, 21.032], [4.59, 0.884, 24.604], [9.843, 8.614, 22.842], [2.843, 8.615, 22.842], [8.387, 6.453, 18.012], [8.093, 7.502, 23.127], [7.069, 9.714, 15.713], [7.908, 7.079, 20.993], [4.592, 7.502, 23.128], [2.844, 4.838, 24.234], [4.153, 1.602, 16.1], [1.094, 6.133, 24.602], [0.696, 7.946, 16.854], [8.216, 4.32, 18.306], [5.851, 8.746, 16.98], [2.169, 4.898, 19.367], [9.763, 6.62, 20.423], [8.682, 10.021, 14.326], [8.094, 3.695, 24.659], [3.128, 10.622, 18.979], [9.84, 6.085, 22.647], [9.795, 8.33, 19.404], [8.093, 2.251, 23.134], [4.793, 2.851, 18.519], [1.093, 3.692, 24.662], [2.836, 0.836, 22.648], [5.792, 6.855, 18.783], [2.843, 6.087, 22.648], [9.839, 0.836, 22.649], [3.264, 3.159, 19.93], [4.593, 8.942, 24.655], [6.34, 0.836, 22.648], [5.776, 2.713, 16.697], [8.034, 1.966, 20.97], [1.09, 0.883, 24.606], [6.345, 6.086, 22.644], [6.346, 3.365, 22.845], [2.842, 10.089, 24.232], [3.046, 9.291, 16.568], [5.363, 1.353, 13.459], [9.768, 7.35, 13.67], [5.524, 3.757, 14.918], [4.82, 9.068, 18.968], [8.033, 7.786, 15.872], [6.273, 10.654, 19.597], [3.951, 8.445, 14.271], [1.635, 10.607, 20.667], [10.354, 0.338, 12.49], [5.368, 6.496, 15.288], [9.712, 3.361, 17.326], [6.865, 1.218, 15.805], [9.333, 1.51, 16.106], [8.144, 10.217, 20.852], [8.885, 2.809, 14.314], [2.34, 5.267, 11.913]]}, "notes_on_the_results": {"known_limit": "Where our DFT code holds a lanthanide's 4f shell in the core, it uses pslibrary's PAW files with an added f projector. That projector was set by agreement with VASP, so a repeat in VASP isn't wholly independent. "}, "run_times": ["melt and quench of 2 cells with the learned potential PET-MAD, 64 runs (161 atoms): 2,015 to 6,331 s each on 4 vCPUs (AMD EPYC, Intel Xeon).", "r²SCAN relaxation in our DFT code, 127 runs (161 atoms): 126 to 974 s each on 16 vCPUs (AMD EPYC, Intel Xeon).", "HSE06 single point in our DFT code, 4 runs (161 atoms): 677 to 1,255 s each on 16 vCPUs (AMD EPYC, Intel Xeon)."]}